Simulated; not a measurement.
{"formula": "YAg2F5", "space_group": "Pnma", "property": "effective masses", "method": {"name": "r²SCAN without spin–orbit coupling or phonons, as the bare bands' conductivity masses, averaged over each edge's carriers at 300 K", "program": "The DFT code and BoltzTraP2 26.3.1", "known_error": "We have no test on bands as narrow as its holes', whose masses depend strongly on the functional, and whose real carriers often hop as small polarons, while in our tests the electrons' masses of 12 semiconductors were 8% off HSE06's."}, "notes": ["A carrier's mass is the harmonic mean over directions.", "The distance to the next band is the least at one k-point, among the states within 0.1 eV of the edge.", "Values are capped at 50 mₑ. A heavier mass is only rough, and the interpolation's noise can make it far too light.", "The remaining notes are on the crystal's structure and ground state.", "r²SCAN puts Cu's and Ag's filled d levels too high, so such a compound's gap is typically 1 to 2 eV too narrow, and can close."], "structure": {"cell": {"a": 10.025, "b": 7.125, "c": 6.195}, "sites": [["Ag", "8d", 0.1693, 0.0053, 0.0419], ["Y", "4c", 0.0064, 0.25, 0.5733], ["F", "4c", 0.0093, 0.25, 0.9289], ["F", "4c", 0.1779, 0.25, 0.3572], ["F", "4c", 0.2923, 0.25, 0.8221], ["F", "8d", 0.082, 0.5377, 0.6546]], "relaxed_in": "r²SCAN", "starting_structure": "a calculated one from the Alexandria database"}, "values": {"electron_mass_mₑ": 0.52, "electron_masses_by_direction_mₑ": {"along b": 0.49, "along a": 0.52, "along c": 0.54}, "electron_density_of_states_mass_mₑ": 0.51, "effective_density_of_conduction_states_at_300_K_per_cm3": 9.2e+18, "conduction_bottom_at": "Γ", "distance_to_the_next_conduction_band_eV": 1.46, "hole_mass_mₑ": 7.2, "hole_masses_by_direction_mₑ": {"along b": 2.8, "along a": 24, "along c": "over 50"}, "hole_density_of_states_mass_mₑ": 14, "effective_density_of_valence_states_at_300_K_per_cm3": 1.2e+21, "valence_top_at": "Γ", "distance_to_the_next_valence_band_eV": 0.0}, "ground_state": {"method": "r²SCAN", "program": "dft", "energy_above_hull_meV_per_atom": 37, "magnetic_order": "none"}, "notes_on_the_results": {"notes": ["Holes, whose edge lies at Γ: 2.77 mₑ along b, 23.6 along a and 62 along c, with a harmonic mean of 7.15. Their density-of-states mass, with all bands and valleys, is 13.5 mₑ. At the edge's own wavevector, the next band lies 0.01 eV lower. Among the states within 0.1 eV of the edge, that vertical distance falls to zero."]}, "run_times": {"this_property": ["r²SCAN single point with band energies, 5 runs (32 atoms, 24 k-points): from 10 s (bands at 30 k-points) to 59 s (bands at 320 k-points) on 16 vCPUs (AMD EPYC), summing to 3.4 min.", "BoltzTraP2, band interpolation and Boltzmann transport (32 atoms, 17 bands, 400 irreducible k-points): 7 s on 4 vCPUs (AMD EPYC).", "Together these used 54 vCPU-minutes."]}}